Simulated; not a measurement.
{"formula": "Tl8I4Br3F", "space_group": "C2/m", "property": "relaxed structure and formation energy", "method": {"name": "r²SCAN+rVV10", "program": "our DFT code"}, "notes": ["A learned potential took the relaxation's first steps, and DFT finished it. No distortion of lower symmetry was looked for, except any that an order of spins or orbitals brings, so the crystal may be unstable against one.", "The values with spin–orbit coupling rest on a further run, with no atom moved. All the others leave it out. In our tests on six compounds, our DFT code and VASP differed by 0.01 eV per atom on average in the coupling's effect on the formation energy.", "The hull is built from a list of measured and predicted phases of these elements, in the same method. Most of those were relaxed by a learned potential and then loosely by DFT, which in a few left the potential's cell as it was.", "Without spin–orbit coupling, which lowers free atoms of Tl, Pb, Bi and Po, the cohesive energy is too high.", "A label such as Tl1 counts that element's sites, in the structure's order.", "Our list of phases has no other structure of this formula, so none was compared.", "Without spin–orbit coupling, the gap in r²SCAN+rVV10 of a halide of Tl or Pb is typically about 10% too narrow.", "With spin–orbit coupling a gap in r²SCAN+rVV10 is usually too narrow, so it needn't be nearer the real one than the gap without."], "caution": "Some of these results are doubtful; see the notes after them.", "structure": {"cell": {"a": 15.933, "b": 9.435, "c": 9.372, "beta": 123.62}, "sites": [["Tl", "4i", 0.2545, 0, 0.2416], ["Tl", "4i", 0.2421, 0, 0.757], ["Tl", "8j", 0.0068, 0.2864, 0.7092], ["I", "2a", 0, 0, 0], ["I", "2b", 0, 0.5, 0], ["I", "4f", 0.25, 0.25, 0.5], ["Br", "2c", 0, 0, 0.5], ["Br", "4e", 0.25, 0.25, 0], ["F", "2d", 0, 0.5, 0.5]], "relaxed_in": "r²SCAN+rVV10", "before_relaxation": {"source": "a calculated one from the Alexandria database", "space_group": "C2/m", "cell": {"a": 16.812, "b": 9.598, "c": 9.685, "beta": 124.96}, "sites": [["Tl", "4i", 0.2412, 0, 0.2298], ["Tl", "4i", 0.2438, 0, 0.7556], ["Tl", "8j", 0.0046, 0.2859, 0.7096], ["I", "2a", 0, 0, 0], ["I", "2b", 0, 0.5, 0], ["I", "4f", 0.25, 0.25, 0.5], ["Br", "2c", 0, 0, 0.5], ["Br", "4e", 0.25, 0.25, 0], ["F", "2d", 0, 0.5, 0.5]]}}, "values": {"formation_energy_eV_per_atom": -0.896, "energy_above_hull_meV_per_atom": 60, "cohesive_energy_eV_per_atom": 2.77, "band_gap_eV": 1.81, "density_g_per_cm3": 6.8, "volume_Å3_per_atom": 36.66, "magnetic_order": "none", "formation_energy_with_spin_orbit_eV_per_atom": -0.813, "band_gap_with_spin_orbit_eV": 1.56, "dimensions_of_bonding": 3, "is_polar": false, "nearest_neighbours_Å": {"Tl–F": 2.77, "Tl–Br": 3.22, "Tl–I": 3.38}, "neighbours": {"Tl1": "2 Br at 3.24 Å, 1 F at 3.27 Å and 3 I (1 at 3.38 and 2 at 3.41 Å)", "Tl2": "3 Br (1 at 3.22 and 2 at 3.23 Å) and 3 I at 3.42 Å [TlBr₃I₃ octahedron, angles 87 to 95°]", "Tl3": "1 F at 2.77 Å, 2 Br at 3.30 Å, 3 I (2 at 3.44 and 1 at 3.88 Å) and 1 Tl at 3.81 Å [TlFBr₂I₃ octahedron, uneven bonds, angles 80 to 103°]", "I1": "6 Tl (2 at 3.38 and 4 at 3.88 Å, the nearest two 180° apart)", "I2 and I3": "6 Tl at 3.41 to 3.44 Å", "Br1 and Br2": "6 Tl at 3.22 to 3.30 Å", "F": "6 Tl (4 at 2.77 and 2 at 3.27 Å)"}, "lowest_mixture_of_other_formulas": [{"formula": "TlI", "space_group": "Cmcm", "share_of_atoms": 0.5, "formation_energy_eV_per_atom": -0.724, "structure_is_from": "the Materials Project"}, {"formula": "TlBr", "space_group": "Pm-3m", "share_of_atoms": 0.375, "formation_energy_eV_per_atom": -0.954, "structure_is_from": "the Materials Project"}, {"formula": "TlF", "space_group": "Pbcm", "share_of_atoms": 0.125, "formation_energy_eV_per_atom": -1.889, "structure_is_from": "the Materials Project"}], "energy_above_that_mixture_meV_per_atom": 60}, "notes_on_the_results": {"notes": ["Through their 3 I, 2 Br and 1 F, Tl1 and Tl3 each share edges with 12 Tl, and corners with 6 Tl (Tl–Br/F/I–Tl 180°). Through its 3 I and 3 Br, Tl2 shares edges with 12 Tl, and corners with 6 Tl (Tl–Br/I–Tl 180°).", "The formation energy is relative to hcp Tl, solid I₂, solid Br₂ and F₂ molecules.", "No moments survive from a start with parallel spins.", "Whether the band gap is direct is left open, since the calculated cell is nearly 2 copies of a smaller one, whose bands it folds together."], "on_the_method": {"known_error": "On compounds with a large volume per atom in our tests, it missed measured formation enthalpies by 0.06 eV per atom and volumes by 1.7% on average. Its competing phases and elements may have used any of our builds. Put on one zero, their energies agreed within 0.13 meV per atom in nine of ten, but about one magnetic run in fifty ended in another state."}}, "run_times": {"relaxation_and_ground_state": ["The learned potential PET-MAD, first guess at the structure, which DFT may not use (16 atoms): 13 s on 4 vCPUs (AMD EPYC).", "Our DFT code, r²SCAN+rVV10 single point, 2 runs (16 atoms, 16 k-points): 7 s and 13 s (spin-polarised) on 4 vCPUs (AMD EPYC).", "Our DFT code, r²SCAN+rVV10 relaxation, 2 runs (16 atoms): 13 s (4×4×4 k-mesh, 3 steps) and 16 s (16 k-points, 7 steps) on 16 vCPUs (Intel Xeon).", "Our DFT code, r²SCAN+rVV10 single point with band energies (16 atoms, 16 k-points, bands at 68 k-points): 11 s on 16 vCPUs (AMD EPYC).", "Our DFT code, r²SCAN+rVV10 single point with band energies (16 atoms, 16 k-points, bands at 5 k-points): 8 s on 4 vCPUs (AMD EPYC).", "Our DFT code, r²SCAN+rVV10+SOC single point with band energies, 2 runs (16 atoms, 16 k-points): 22 s (bands at 9 k-points) and 23 s (with a search for the band edges over many further k-points) on 16 vCPUs (Intel Xeon).", "Together these used 25 vCPU-minutes."]}}